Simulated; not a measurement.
{"formula": "CsRb2GdF6", "space_group": "C2/m", "property": "refractive index and optical absorption", "method": {"name": "r²SCAN by independent particles, moved to HSE06's gap, without excitons, local fields, phonons or spin–orbit coupling", "program": "dft", "known_error": "We have no test on magnets, and in our tests on 54 other crystals with direct gaps over 1.2 eV, it missed the refractive index measured below the gap by 3% on average."}, "notes": ["In a magnet one shift for all transitions is crude, and those within an ion's own shell, which colour many such crystals, are missing. r²SCAN misplaces the f levels of Gd, so the transitions from or to them are unreliable.", "The onsets rest on HSE06's gap, which is too narrow in such halides, and leave out excitons, which lower a real edge and so take back part of that error. In our tests on five, that gap lay from 1.5 eV under the measured edge of absorption to 0.3 above it.", "The remaining notes are on the crystal's structure and ground state.", "The gap of a halide in r²SCAN is typically 25 to 35% too narrow, by our tests.", "r²SCAN can choose the wrong magnetic order, or give one to a crystal that really has none."], "caution": "The crystal's structure or ground state is in some doubt; see the notes after the results.", "values": {"refractive_index_at_long_wavelengths": 1.43, "electronic_permittivity": 2.04, "refractive_index_at_589_nm": 1.44, "birefringence_at_long_wavelengths": 0.003, "birefringence_at_589_nm": 0.003, "abbe_number": 92, "onset_of_direct_absorption_at_1_per_μm_eV": 8.27, "onset_above_band_gap_eV": 0.63, "onset_of_direct_absorption_at_10_per_μm_eV": 9.16, "direct_absorption_at_589_nm_per_μm": 0, "efficiency_of_an_ideal_solar_cell_0.5_μm_thick_by_direct_absorption_percent": 0.0}, "structure": {"cell": {"a": 11.615, "b": 6.81, "c": 6.912, "beta": 123.04}, "sites": [["Cs", "2a", 0, 0, 0], ["Rb", "4i", 0.2452, 0, 0.7179], ["Gd", "2d", 0, 0.5, 0.5], ["F", "4i", 0.2993, 0, 0.1618], ["F", "8j", 0.081, 0.2732, 0.3735]], "relaxed_in": "r²SCAN", "starting_structure": "a calculated one from the Alexandria database"}, "ground_state": {"method": "r²SCAN", "program": "dft", "energy_above_hull_meV_per_atom": 38, "magnetic_order": "ferromagnetic", "kind_of_order_is_decided_in_this_method": false}, "notes_on_the_results": {"notes": ["Every transition is moved up by 1.75 eV, which makes the least direct gap 7.66 eV, as in HSE06. The band gap in HSE06 is 7.64 eV, and without phonons nothing is absorbed between the two.", "The transition across r²SCAN's least direct gap, at Γ, is weak: its Kane energy 2|p|²/m is 0.36 eV, as a mean over polarisations. The first transition at that point whose mean Kane energy is 1 eV or more lies 1.09 eV higher.", "Direct absorption that is under 1 per μm, but can still matter in a thick piece, begins at the least direct gap of 7.66 eV.", "Some polarisation reaches 1 per μm at 7.99 eV, and at 8.70 eV all of them do, a spread of 0.72 eV. The first polarisation lies perpendicular to the bc plane and the last along b, 90° apart.", "Up to 15 eV, the mean ε₂, smoothed by 0.1 eV, has peaks of 1.5 at 10.3 eV and 1.8 at 12.0 eV.", "The remaining notes are on the crystal's structure and ground state.", "The magnetic order is undecided, since the lowest states are too close to rank with confidence."]}, "run_times": {"this_property": ["HSE06 single point with band energies (10 atoms, 3×3×3 k-mesh, bands at 5 k-points, spin-polarised): 20 s on 16 vCPUs (Intel Xeon).", "r²SCAN single point with independent-particle optics (10 atoms, 192 k-points, 96-point k-mesh for the optics, 106 bands, k·p interpolation between the k-points, spin-polarised): 60 s on 16 vCPUs (Intel Xeon).", "r²SCAN single point with independent-particle optics (10 atoms, 192 k-points, 1 k-point for the optics, 40 empty bands, spin-polarised): 55 s on 16 vCPUs (Intel Xeon).", "Together these used 36 vCPU-minutes."]}}